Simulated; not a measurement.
{"material": "amorphous B₂Hf₂O₇ on SiGe₃", "family": "amorphous insulators on silicon, germanium and other cubic channels", "design": {"channel": "SiGe3", "host": "Hf", "guest": "B", "share": 0.5, "nitrogen": 0}, "what": "one cell of amorphous B₂Hf₂O₇", "formula": "Hf20B20O70", "method": "Quenched from the melt with the learned potential PET-MAD, which also gave the vibrations, and relaxed with its cell in r²SCAN (our DFT code). The gap with vibrations is from one snapshot, so its difference from the gap at rest is noisy. A gap is at Γ. It passes over one filled level for every 20 anions, and up to as many empty ones that are spread over fewer than ten atoms. The optical permittivity is from r²SCAN in VASP.", "check_against_measurements": {"summary": "This method failed its check, against internal photoemission from one group on 12 channels and photoemission from seven groups on silicon. Between channels, a change in the insulator's conduction edge over the channel's valence edge was 0.68 eV off (root mean square), where 0.5 was allowed and predicting no change gives 0.70. A change of insulator was 0.69 eV off for electrons, against 0.64, and 0.87 for holes, against 0.92. Without silica, both were about twice as far off as predicting no change. Against internal photoemission, the conduction edges of insulators other than silica lay 0.5 eV too low on silicon, on average, and 0.5 eV too high on germanium. Barriers for holes were 0.7 eV too high on average, and Al₂O₃'s and HfO₂'s on silicon 0.9 to 2.3 eV too high. Nine of the alloy channels weren't compared, SiGe among them. The channel's gap, which the barrier for electrons subtracts, is unchecked, as are the density, the permittivity and the bonds.", "properties": {}}, "caveats": ["By our own rule, a cell is partly crystallised if its cations' strongest Bragg peak is over half a perfect crystal's. Glassy ones have 0.15 to 0.4 of it, and some lie between.", "The hybrid's gaps of these glasses can miss those of real films by about 2 eV either way. Silica's is 9.9 eV against a measured 8.9 (Afanas'ev and Stesmans, 2000)."], "quench_ps": 14.7, "partly_crystallised": false, "density_g_cm3": 5.459, "optical_permittivity_zz": 2.986, "gap_ev": {"r2scan": 4.991, "hse06": 6.112, "dielectric_dependent_pbe0": 7.679, "dielectric_dependent_pbe0_with_vibrations": 7.083}, "cations": {"B": {"anions_around": 3.1, "median_bond_angstrom": 1.378}, "Hf": {"anions_around": 6.05, "median_bond_angstrom": 2.097}}, "largest_force_left_ev_angstrom": 0.056, "structure_from_learned_potential": {"lattice_angstrom": [[11.479, 0.0, 0.0], [0.0, 11.479, 0.0], [0.0, 0.0, 11.479]], "sites_fractional": [["O", 0.568, 0.3131, 0.2284], ["B", 0.2984, 0.5006, 0.7398], ["O", 0.8023, 0.8815, 0.8663], ["O", 0.0129, 0.8953, 0.8284], ["B", 0.9613, 0.8772, 0.421], ["O", 0.1428, 0.461, 0.2229], ["B", 0.6753, 0.5843, 0.8906], ["O", 0.333, 0.9448, 0.1201], ["O", 0.4052, 0.2479, 0.6686], ["Hf", 0.0324, 0.4781, 0.3591], ["O", 0.5813, 0.767, 0.185], ["Hf", 0.5702, 0.2858, 0.5333], ["O", 0.6676, 0.7234, 0.6258], ["Hf", 0.995, 0.2593, 0.7657], ["O", 0.3573, 0.6471, 0.3045], ["O", 0.1517, 0.8886, 0.0362], ["O", 0.7269, 0.0037, 0.7105], ["Hf", 0.9138, 0.7509, 0.8408], ["B", 0.3325, 0.0595, 0.0935], ["O", 0.2783, 0.47, 0.6194], ["O", 0.7116, 0.0728, 0.9636], ["B", 0.2758, 0.2157, 0.959], ["B", 0.6688, 0.8162, 0.1269], ["O", 0.6839, 0.4051, 0.3911], ["Hf", 0.8142, 0.6746, 0.533], ["O", 0.5395, 0.9504, 0.6855], ["O", 0.5078, 0.7602, 0.7876], ["O", 0.2993, 0.7458, 0.0771], ["B", 0.6627, 0.0096, 0.0526], ["Hf", 0.8789, 0.0366, 0.8225], ["O", 0.8933, 0.7251, 0.6763], ["O", 0.6486, 0.3214, 0.7276], ["Hf", 0.5265, 0.6891, 0.325], ["O", 0.458, 0.0461, 0.3924], ["O", 0.4663, 0.6425, 0.4948], ["Hf", 0.6553, 0.2179, 0.8769], ["O", 0.648, 0.8919, 0.0358], ["Hf", 0.9329, 0.7306, 0.1969], ["O", 0.2745, 0.0966, 0.9895], ["Hf", 0.5496, 0.4425, 0.1007], ["O", 0.6049, 0.1289, 0.5941], ["B", 0.6736, 0.3065, 0.3051], ["Hf", 0.2681, 0.6027, 0.1611], ["O", 0.6012, 0.535, 0.2516], ["O", 0.1393, 0.2329, 0.6681], ["O", 0.2048, 0.837, 0.3756], ["O", 0.0385, 0.6122, 0.8594], ["Hf", 0.2747, 0.278, 0.5459], ["Hf", 0.0905, 0.3882, 0.0602], ["O", 0.3893, 0.4959, 0.1017], ["O", 0.1565, 0.4078, 0.4761], ["O", 0.2206, 0.2891, 0.0308], ["O", 0.7712, 0.2984, 0.2266], ["B", 0.6261, 0.4343, 0.7117], ["O", 0.3556, 0.9187, 0.5311], ["O", 0.2108, 0.504, 0.8161], ["O", 0.6419, 0.5516, 0.996], ["O", 0.4599, 0.8402, 0.3829], ["O", 0.687, 0.6161, 0.411], ["O", 0.0399, 0.1171, 0.8844], ["O", 0.9243, 0.5286, 0.523], ["O", 0.6289, 0.0577, 0.156], ["O", 0.5921, 0.3202, 0.9885], ["B", 0.1236, 0.8054, 0.3029], ["O", 0.9465, 0.338, 0.332], ["O", 0.2066, 0.1415, 0.4746], ["B", 0.2623, 0.8578, 0.0716], ["Hf", 0.4994, 0.6272, 0.6657], ["B", 0.6643, 0.5143, 0.3519], ["O", 0.3338, 0.7264, 0.6508], ["O", 0.6381, 0.5291, 0.7851], ["O", 0.95, 0.321, 0.127], ["O", 0.0115, 0.9475, 0.4952], ["O", 0.8332, 0.2093, 0.8367], ["O", 0.2091, 0.9836, 0.7036], ["B", 0.0522, 0.628, 0.977], ["Hf", 0.1071, 0.0622, 0.5891], ["B", 0.426, 0.9436, 0.4358], ["Hf", 0.5241, 0.1389, 0.262], ["O", 0.4087, 0.5205, 0.7682], ["O", 0.9188, 0.5889, 0.2834], ["O", 0.3877, 0.1413, 0.1552], ["O", 0.1284, 0.5641, 0.0368], ["O", 0.1195, 0.7129, 0.2287], ["O", 0.3144, 0.8957, 0.8726], ["O", 0.8682, 0.804, 0.4354], ["O", 0.6465, 0.2101, 0.3831], ["O", 0.5811, 0.4634, 0.6046], ["B", 0.0888, 0.4996, 0.8036], ["B", 0.6221, 0.0365, 0.659], ["B", 0.2013, 0.5053, 0.5328], ["Hf", 0.1593, 0.977, 0.8861], ["O", 0.955, 0.099, 0.6751], ["O", 0.1841, 0.6106, 0.4844], ["O", 0.9053, 0.3642, 0.6538], ["O", 0.0508, 0.5053, 0.685], ["O", 0.7825, 0.7951, 0.1595], ["O", 0.3201, 0.249, 0.8553], ["B", 0.8866, 0.3161, 0.2298], ["B", 0.4111, 0.2137, 0.7829], ["O", 0.7431, 0.6799, 0.8671], ["O", 0.9698, 0.7017, 0.0229], ["B", 0.9573, 0.4635, 0.6233], ["Hf", 0.6632, 0.8319, 0.7638], ["Hf", 0.3154, 0.7402, 0.473], ["Hf", 0.3728, 0.8838, 0.7169], ["O", 0.5018, 0.1519, 0.8262], ["O", 0.0098, 0.8613, 0.3046], ["O", 0.4225, 0.3, 0.4534], ["O", 0.0421, 0.4, 0.8774]]}, "structure_after_r2scan": {"lattice_angstrom": [[11.183, 0.112, 0.34], [0.112, 11.834, -0.029], [0.34, -0.029, 11.289]], "sites_fractional": [["O", 0.5681, 0.3147, 0.2273], ["B", 0.2994, 0.5019, 0.7436], ["O", 0.7878, 0.8733, 0.8676], ["O", 0.0068, 0.8981, 0.8347], ["B", 0.9574, 0.8953, 0.4172], ["O", 0.1499, 0.4764, 0.2239], ["B", 0.6871, 0.572, 0.8775], ["O", 0.3138, 0.9416, 0.1337], ["O", 0.4041, 0.2408, 0.6615], ["Hf", 0.0404, 0.4892, 0.3687], ["O", 0.5947, 0.7392, 0.1608], ["Hf", 0.5729, 0.278, 0.534], ["O", 0.668, 0.7085, 0.6004], ["Hf", 0.9893, 0.2538, 0.7778], ["O", 0.3575, 0.6563, 0.2977], ["O", 0.1481, 0.8831, 0.0273], ["O", 0.7428, 0.9946, 0.7005], ["Hf", 0.9124, 0.7539, 0.8371], ["B", 0.3092, 0.0554, 0.1177], ["O", 0.2837, 0.4678, 0.623], ["O", 0.7056, 0.0704, 0.9595], ["B", 0.2703, 0.2035, 0.9666], ["B", 0.6707, 0.8233, 0.133], ["O", 0.6801, 0.3989, 0.3904], ["Hf", 0.8252, 0.6731, 0.5102], ["O", 0.5561, 0.945, 0.6612], ["O", 0.5172, 0.7633, 0.7731], ["O", 0.3085, 0.7525, 0.0618], ["B", 0.6508, 0.0212, 0.0602], ["Hf", 0.8687, 0.0316, 0.8325], ["O", 0.8753, 0.7466, 0.6675], ["O", 0.6402, 0.3219, 0.7298], ["Hf", 0.5336, 0.6805, 0.3124], ["O", 0.4803, 0.0322, 0.3987], ["O", 0.4642, 0.632, 0.4866], ["Hf", 0.6407, 0.2132, 0.8728], ["O", 0.6392, 0.9069, 0.0597], ["Hf", 0.9333, 0.752, 0.2159], ["O", 0.2567, 0.0946, 0.0122], ["Hf", 0.5532, 0.4365, 0.0954], ["O", 0.6262, 0.1306, 0.597], ["B", 0.6743, 0.3038, 0.3001], ["Hf", 0.2723, 0.6175, 0.1526], ["O", 0.6054, 0.5244, 0.2473], ["O", 0.1392, 0.2266, 0.668], ["O", 0.1998, 0.8365, 0.3914], ["O", 0.0198, 0.6059, 0.87], ["Hf", 0.2696, 0.2712, 0.5412], ["Hf", 0.1093, 0.4003, 0.0586], ["O", 0.3943, 0.5048, 0.0954], ["O", 0.1622, 0.4077, 0.4791], ["O", 0.2402, 0.294, 0.0344], ["O", 0.7789, 0.3001, 0.2193], ["B", 0.621, 0.4314, 0.7064], ["O", 0.3627, 0.9092, 0.5287], ["O", 0.2063, 0.5055, 0.8238], ["O", 0.6653, 0.5212, 0.9817], ["O", 0.4796, 0.8309, 0.378], ["O", 0.6968, 0.6051, 0.3999], ["O", 0.0317, 0.1147, 0.8948], ["O", 0.9225, 0.5263, 0.5369], ["O", 0.6057, 0.0836, 0.1528], ["O", 0.5587, 0.3069, 0.9868], ["B", 0.1292, 0.8196, 0.3053], ["O", 0.9404, 0.3662, 0.3311], ["O", 0.2111, 0.1387, 0.4677], ["B", 0.2594, 0.8586, 0.0674], ["Hf", 0.5018, 0.6252, 0.6575], ["B", 0.6664, 0.505, 0.3485], ["O", 0.3347, 0.7268, 0.654], ["O", 0.6449, 0.5283, 0.7694], ["O", 0.969, 0.33, 0.1265], ["O", 0.998, 0.9604, 0.4981], ["O", 0.8236, 0.2064, 0.8403], ["O", 0.2042, 0.9756, 0.699], ["B", 0.0388, 0.6324, 0.9863], ["Hf", 0.1069, 0.0596, 0.5882], ["B", 0.4436, 0.9316, 0.434], ["Hf", 0.5008, 0.1548, 0.2797], ["O", 0.4093, 0.5264, 0.7721], ["O", 0.931, 0.6215, 0.3255], ["O", 0.3548, 0.1311, 0.1896], ["O", 0.1244, 0.5762, 0.041], ["O", 0.1261, 0.731, 0.2283], ["O", 0.3282, 0.9225, 0.8693], ["O", 0.8672, 0.8179, 0.4227], ["O", 0.6519, 0.2084, 0.3778], ["O", 0.5719, 0.4534, 0.6002], ["B", 0.0817, 0.497, 0.8116], ["B", 0.6395, 0.0318, 0.6483], ["B", 0.2069, 0.5017, 0.5381], ["Hf", 0.1572, 0.9825, 0.8857], ["O", 0.9554, 0.1012, 0.6848], ["O", 0.1865, 0.6041, 0.4898], ["O", 0.9066, 0.3645, 0.6677], ["O", 0.049, 0.5063, 0.6922], ["O", 0.7818, 0.8202, 0.181], ["O", 0.299, 0.2144, 0.8479], ["B", 0.8933, 0.3293, 0.2278], ["B", 0.4018, 0.197, 0.7749], ["O", 0.7464, 0.6706, 0.8591], ["O", 0.9597, 0.7107, 0.0361], ["B", 0.9552, 0.4623, 0.6358], ["Hf", 0.6801, 0.823, 0.7359], ["Hf", 0.3159, 0.7363, 0.4749], ["Hf", 0.3851, 0.8823, 0.712], ["O", 0.4961, 0.1395, 0.8163], ["O", 0.0194, 0.8867, 0.2994], ["O", 0.4278, 0.273, 0.4382], ["O", 0.0402, 0.3984, 0.8837]]}, "run_times": ["r²SCAN and HSE06 on the channel's crystal in our DFT code (8 atoms): 227 s on 16 vCPUs (AMD EPYC).", "melt, quench and vibrations of the glass with PET-MAD, 6 runs (110 atoms): 899 to 1,088 s each on 4 vCPUs (Intel Xeon).", "r²SCAN relaxation of the glass in our DFT code, 6 runs (110 atoms): 247 to 1,365 s each on 16 vCPUs (AMD EPYC, Intel Xeon).", "levels of the glass in our DFT code, once with HSE06 and twice with dielectric-dependent PBE0, 6 runs (110 atoms): 320 to 625 s each on 16 vCPUs (AMD EPYC, Intel Xeon).", "melt and quench of the insulator on the channel with PET-MAD, 10 runs (236 atoms): 1,027 to 1,796 s each on 16 vCPUs (AMD EPYC).", "r²SCAN relaxation of the stack in our DFT code, 10 runs (236 atoms): 247 to 826 s each on 16 vCPUs (AMD EPYC, Intel Xeon)."]}